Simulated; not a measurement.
{"formula": "Zn2Te3O8", "space_group": "C2/c", "property": "point defect", "of": {"defect": "Sm on Te's site", "site": ["Te", "8f", 0.1368, 0.2035, 0.0534]}, "method": {"name": "r²SCAN supercell at one k-point, searched from several starting structures in PBEsol, relaxed in VASP, given its energies by single points in our DFT code, corrected for its size, and set against HSE06's band edges, with the 4f electrons of Sm held in the core, as many as Sm³⁺ has", "program": "VASP 6.6.1 for the supercells' structures, with our DFT code for their energies, our DFT code for the band edges and the permittivity, and pydefect 0.10.1 for the correction", "known_error": "This sort of defect wasn't checked systematically, but donors' levels deeper than 0.1 eV were 0.4 eV from measured ones on average, and anion vacancies' 0.6 eV; any level at which the 4f shell of Sm gains or loses an electron is missing, and so is any charge that needs one, and localised holes were up to 0.8 eV too deep; formation energies were 0.5 eV off for Schottky and Frenkel pairs, nearly all in halides, and a like calculation of neutral oxygen vacancies was 0.8 eV off. All those tests but the oxygen vacancies' had VASP's energies for the supercells, and not our DFT code's. The cells weren't relaxed again in our DFT code, which would usually change the energies only slightly. A capture's relaxation and emission peak are more sensitive to that."}, "notes": ["The competing phases have Sm only as trivalent, so a real phase with another valence could raise the defect's least cost.", "The 4f electrons of Sm are held in the core, so any band edge, level or trapping that they would bring is left out.", "The remaining notes are on the crystal's structure and ground state.", "The gap in r²SCAN is typically 20 to 30% too narrow, by our tests."], "caution": "Some of these results are doubtful; see the notes after them.", "structure": {"cell": {"a": 12.696, "b": 5.192, "c": 11.833, "beta": 99.71}, "sites": [["Zn", "8f", 0.2275, 0.2197, 0.3427], ["Te", "4e", 0, 0.8664, 0.25], ["Te", "8f", 0.1368, 0.2035, 0.0534], ["O", "8f", 0.0815, 0.0908, 0.3545], ["O", "8f", 0.1133, 0.1037, 0.6411], ["O", "8f", 0.1971, 0.388, 0.1863], ["O", "8f", 0.2355, 0.5179, 0.4624]], "relaxed_in": "r²SCAN", "starting_structure": "a measured one from the Crystallography Open Database"}, "values": {"host_band_gap_eV": 4.75, "stable_charges": [1, 0, -1], "further_charges_may_be_stable": true, "transition_levels": [{"charges": "+1/0", "above_valence_band_eV": 1.29, "below_conduction_band_eV": 3.46}, {"charges": "0/-1", "above_valence_band_eV": 1.37, "below_conduction_band_eV": 3.38, "kind": "hole localised at the defect"}], "formation_energy_with_fermi_level_at_valence_band_top_eV": {"+1": null, "0": 3.08, "-1": 4.45}, "formation_energy_with_fermi_level_in_mid_gap_eV": 2.08, "growth_for_these_energies": {"favours_the_defect": "most", "chemical_potentials_from_elements_at_0_K_eV": {"Sm": -7.9, "Te": -0.4}, "in_equilibrium_with": ["solid ZnO from the Materials Project", "solid Sm₂Te₄O₁₁ from the Materials Project", "solid Zn₃TeO₆ from the Materials Project"]}, "unpaired_electrons_outside_4f_shells": {"+1": null, "0": 1, "-1": 0}, "capture_of_a_carrier": {"charge_before": 0, "captures": "electron", "zero_phonon_line_eV": 3.38, "relaxation_energy_eV": 1.1, "mean_phonon_energy_meV": 41, "huang_rhys_factor": 27.2, "classical_barrier_to_nonradiative_capture_eV": 1.17, "emission_peak_if_radiative_eV": 2.27, "emission_width_at_300_K_eV": 0.62}}, "ground_state": {"method": "r²SCAN", "program": "our DFT code", "energy_above_hull_meV_per_atom": 0, "magnetic_order": "none"}, "notes_on_the_results": {"notes": ["Charges from +3 to −1 were calculated, in a supercell of 78 atoms whose images lie 10.0 Å apart. There, at one mean-value k-point, away from Γ, VASP relaxed 14 defect structures with PBEsol, and then, with r²SCAN, the best at each charge that the defect held. A relaxation stops, often at its first step in the second functional, once it is predicted to gain under 4 meV more in the first or 8 meV in the second, and that gain is counted. One that runs out of steps may have up to 50 meV left. The size correction (after Kumagai and Oba) uses a static permittivity of 10 to 29 by axis. Of two sites it is on the one that is lowest at a charge of −1, by 0.08 eV in PBEsol. Its other charges were started only there, and on another site its levels may differ.", "Aligned by the mean electrostatic potential, HSE06's valence-band top lies 0.59 eV below r²SCAN's, and its conduction-band bottom 0.30 eV above r²SCAN's, whose gap is 3.87 eV with the supercell's settings. These values leave out spin–orbit coupling, which narrows the ground state's gap by 0.03 eV. Unless it is said below, a deep level stays put while those edges move, so its depth changes by that edge's shift.", "The formation energies and levels are from single points in our DFT code with r²SCAN, at the same k-point, on the structures that VASP relaxed: the perfect cell's and the defect's at charges of +3, +2, +1, 0 and −1, and also as the trapped hole distorts it. The elements' energies are our DFT code's too, as the chemical potentials are. The structures, the spins, the orbitals that decide which states count and the relaxation that follows a capture are VASP's. So are r²SCAN's own gap and band edges above, and the energy by which the perfect crystal traps a carrier, which therefore compares only roughly with the energies here. Our DFT code holds the 4f electrons of Sm in the core too, with an f projector that was set by agreement with VASP.", "At the level (0/−1) the hole is localised on a single O (one with 1 Sm and 2 Zn neighbours). Its energy is taken from the orbital that it empties, in the distorted cell with that orbital filled, since r²SCAN would spread it out, and moves with the valence-band top from r²SCAN to HSE06.", "At a charge of −1, it has 5 O at 2.15 to 2.57 Å, where Te had 4 O at 1.89 to 2.30 Å, and lies 0.4 Å off the site. At a charge of +1, it has 6 O at 2.15 to 2.60 Å, where Te had 4 O at 1.89 to 2.30 Å, and lies 0.6 Å off the site. At a charge of +2, with one unpaired electron and 78% of the atoms' spin on one O, it has 7 O at 2.17 to 2.62 Å, where Te had 4 O at 1.89 to 2.30 Å, and lies 0.7 Å off the site. At a charge of 0 the defect has the localised hole. 81% of its orbital is on one O. The O's 2 bonds to Zn, of 1.92 Å, lengthen by 0.08 Å, and its bond to Sm, of 2.15 Å, lengthens by 0.26 Å.", "At a charge of 0 the defect can capture an electron from the conduction-band bottom, which frees 3.38 eV. The atoms then move, by 3.5 amu^½ Å in mass-weighted distance, and give 1.10 eV to phonons, so the emission peaks at 2.27 eV. Of that relaxation, 0.34 eV is the correction for the cell's size, mostly for the ions' polarisation beyond it. The motion and its forces are only those within the cell. By the forces that set off that motion, the phonons' mean energy is 41 meV, and so the Huang–Rhys factor is 27. That makes the band 0.50 eV wide at half its height in the cold, and 0.62 eV at 300 K. The two states' parabolas cross 1.2 eV up, which is the classical barrier to capture without light. Any error in HSE06's gap passes into these energies. Stiff modes rule the phonons' mean energy, so the Huang–Rhys factor is a lower bound. This isn't the light of a transition within Sm's own d or f shells, which wasn't calculated. The electron is taken from its band's edge, though by this method it first traps itself in this crystal, by 1.03 eV, which would lower the zero-phonon line by as much. In our tests in GaN, this method's emission peaks were 0.15 to 0.9 eV too low.", "At a charge of +2 the last hole lies on the host, is repelled by the defect, and is bound by less than the valence-band top moves from r²SCAN to HSE06, so that charge isn't counted. By this method a hole also traps itself in the perfect crystal, by 0.67 eV, so no more than the rest of its depth binds it to the defect. Whether a charge more positive than +1 is stable isn't known, since that turns on an energy that this method can't give.", "O₂ is taken as no richer than at 1000 K and 1 bar, and all else is at 0 K. With the Fermi level less than 0.30 eV below the conduction-band bottom its energy is below zero, so it would form until it had pushed the Fermi level back.", "The charge 0 is stable by only 0.04 eV, which is within this method's error, so it may not be stable at all. This Sm has no valence electron left to give once the defect's charge is −1, so at +1 the further holes are on the host's atoms. Only the nearest neighbours are listed, so longer bonds may be left out. HSE06 often makes so wide a gap too narrow, by a few tenths of an eV or, in the widest, by over 2 eV, so levels may lie further from one edge or both than is given, and one just inside the true gap may be missed. The edges' error also passes into the formation energies of charged states, and of those with a shallow or localised carrier.", "With two or more holes, this defect may have a lower structure than the search found, since two O atoms can then bond, and not every pair was tried. So the values that this is likeliest to change aren't given, and the others are for the structures that were found."]}, "run_times": {"this_property": ["Our DFT code, r²SCAN single point, 2 runs: 10 s (26 atoms, 24 k-points) and 56 s (78 atoms, 1 k-point) on 4 vCPUs.", "Our DFT code, r²SCAN single point, 6 runs (78 atoms, 1 k-point): from 11 s (charged cell) to 21 s (spin-polarised, charged cell) on 16 vCPUs (Intel Xeon), summing to 89 s.", "Our DFT code, HSE06 single point with band energies (26 atoms, 16 k-points, bands at 4 k-points): 2.2 min on 16 vCPUs (AMD EPYC).", "Our DFT code, r²SCAN single point with band energies, 2 runs (26 atoms, 60 k-points): 21 s (bands at 4 k-points) and 64 s (bands at 13 k-points) on 4 vCPUs (Intel Xeon).", "Our DFT code, r²SCAN DFPT Γ-point phonons, permittivity and Born charges with their ground state (26 atoms, 24 k-points, further k-points of its own for the field's response): 78 s on 16 vCPUs (Intel Xeon).", "pydefect, finite-size charge corrections, 25 runs: 2 to 5 s each on 4 vCPUs (AMD EPYC), summing to 81 s.", "Its runs, timed or not, include those on the perfect crystal, and any on an element, but not those behind its hull of competing phases."]}}